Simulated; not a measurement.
{"formula": "SrBiCuSe3", "space_group": "P2_1/m", "property": "vacancy", "of": {"defect": "Sr vacancy", "charge": 0}, "method": {"name": "r²SCAN+rVV10 supercell, relaxed in a fixed cell", "program": "dft", "known_error": "In 25 pure metals the vacancy's energy was 0.3 eV from the measured one on average and up to 1.1 eV off, and five vacancies other than O's in compounds with a gap were 0.2 to 1.1 eV too low; no alloy or metallic compound was checked, and of magnetic compounds only two oxides, whose O vacancies were 0.3 and 0.9 eV too high."}, "notes": ["It is in a supercell of 72 atoms that repeats every 11.0 Å.", "In the compound the chemical potential of Sr is at most its element's, and wherever it is lower, the vacancy costs less by as much.", "This functional tends to spread holes that may really be localised, with a distortion and a deep level, and no starting structure was made to localise a single one.", "Only the neutral defect was calculated, though in a crystal with a gap a charged one may cost less.", "The values leave out spin–orbit coupling.", "The remaining notes are on the crystal's structure and ground state.", "The ground state's two gaps alone don't show whether spin–orbit coupling has inverted the bands.", "r²SCAN+rVV10 puts Cu's and Ag's filled d levels too high, so such a compound's gap is typically 0.6 to 1.1 eV too narrow, and can close.", "With spin–orbit coupling a gap in r²SCAN+rVV10 is usually too narrow, unless the bands are inverted, so it needn't be nearer the real one than the gap without."], "caution": "Some of these results are doubtful; see the notes after them.", "values": {"formation_energy_with_its_atom_put_in_its_element_eV": 4.3, "the_same_with_no_atom_moved_eV": 4.43, "element_as": "fcc Sr (space group Fm-3m, ferromagnetic in r²SCAN+rVV10, unlike the real metal; the moments lower that metal by about 8 meV per Sr atom)", "change_of_net_moment_muB": 0.0}, "structure": {"cell": {"a": 8.704, "b": 4.108, "c": 8.971, "beta": 102.7}, "sites": [["Sr", "2e", 0.1774, 0.25, 0.2408], ["Bi", "2e", 0.6671, 0.25, 0.1624], ["Cu", "2e", 0.0724, 0.25, 0.5751], ["Se", "2e", 0.1025, 0.25, 0.8668], ["Se", "2e", 0.5707, 0.25, 0.8261], ["Se", "2e", 0.7842, 0.25, 0.4894]], "relaxed_in": "r²SCAN+rVV10", "starting_structure": "a calculated one from the Alexandria database"}, "ground_state": {"method": "r²SCAN+rVV10", "program": "dft", "energy_above_hull_meV_per_atom": 25, "magnetic_order": "none"}, "notes_on_the_results": {"notes": ["In the unrelaxed cell, electrons or holes crowd the bands, for which our own rough estimate has taken 0.66 eV off. Without such corrections, relaxing gains 0.49 eV.", "Relaxing moves the nearest atoms: 7 Se by 0.03 Å outwards on average; 3 Cu by between 0.66 Å inwards and 0.03 Å outwards.", "The crystal's gap in r²SCAN+rVV10 is 0.94 eV, and the vacancy leaves 2.0 holes in the valence band or near it. Electrons or holes crowd the band of so small a cell, and an estimate of that, 0.30 eV, has been taken off the energy. Even so, the vacancy's energy can lie 0.5 eV from a lone one's.", "A learned potential (PET-OMat) gave DFT its first guess, and found no other low minimum by pushing the atoms around this vacancy. From the undistorted crystal, DFT reached the same energy. Four further starting structures for DFT had a new bond between two of the vacancy's anions. Those gave no clearly lower form."]}, "run_times": {"this_property": ["The learned potential PET-OMat, relaxations of a supercell with a vacancy (71 atoms, 1 defect position): 59 s on 16 vCPUs (Intel Xeon).", "r²SCAN+rVV10 relaxation in a fixed cell, 7 runs (8 k-points): from 57 s (71 atoms, 6 steps) to 3.9 min (71 atoms, 9 steps) on 16 vCPUs, summing to 15 min.", "r²SCAN+rVV10 single point, 15 runs: from 10 s (12 atoms, 144 k-points) to 3.6 min (71 atoms, 24 k-points) on 16 vCPUs, summing to 28 min.", "r²SCAN+rVV10 single point (12 atoms, 48 k-points): 20 s on 4 vCPUs (Intel Xeon).", "Together these used 12 vCPU-hours.", "Its runs, timed or not, include those on the perfect crystal, but not any shared ones behind its element's energy."]}}